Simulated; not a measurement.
{"formula": "Zr6NiZn5", "space_group": "Immm", "property": "orbital make-up of the electronic states", "method": {"name": "r²SCAN, with Löwdin's projections of the states", "program": "our DFT code", "known_error": "In our tests on 61 crystals, our DFT code and VASP agreed within 0.05 eV on a centre and 1 point on a share nine times in ten, but another choice of orbitals often changes a share by 10 to 60% of itself, and typically moves a centre by 0.1 eV, or by 0.3 for an early metal's d and 0.7 for a metal's p."}, "notes": ["Our DFT code projects the states on free atoms' orbitals, made orthogonal by Löwdin's method, and our own script averages over energy, so counts and shares are approximate.", "A shell's centre is the mean energy of the middle 80% of its filled states, over all its element's atoms, and its marks are the means around their 10% and 90% points. Its count includes its share of the bonds, so a formally empty shell has one too.", "In our tests against measurement (in arXiv:1505.05245 and arXiv:2007.11150), r²SCAN put the d states of Zn and Cd 1.6 to 3.2 eV too high.", "Energies are from the Fermi level, and states are counted down to −12 eV, or −17 for Zr 4d and Zn 3d. A shell may have gaps between its marks, so its centre is a mean and needn't be a level. Weight in a distant band can pull a mark far out, and the centre too.", "Densities of states are of both spins, and are converged to about 5%, except beside narrow peaks and in dips. Those at the Fermi level are averaged over about 0.1 eV, so beside a steep edge they take in its tail.", "The rest of the states lies in shells that aren't named, such as most elements' outer s, or in no orbital, as between the atoms. Most metals' empty p shells aren't projected on, so their neighbours' counts and shares take in part of that weight.", "The remaining notes are on the crystal's structure and ground state.", "r²SCAN can give a metal moments that are too large, or that the real one lacks, and can choose the wrong order."], "caution": "The crystal's structure or ground state is in some doubt; see the notes after the results.", "values": {"filled_shells": {"Zr 4d": {"electrons_per_atom": 3.5, "centre_eV": -1.83, "lower_mark_eV": -4.9, "upper_mark_eV": -0.4}, "Ni 3d": {"electrons_per_atom": 8.7, "centre_eV": -2.62, "lower_mark_eV": -3.4, "upper_mark_eV": -1.5}, "Zn 3d": {"electrons_per_atom": 9.9, "centre_eV": -7.35, "lower_mark_eV": -7.5, "upper_mark_eV": -7.2}}, "states_at_the_fermi_level_per_eV_per_atom": 0.3, "mean_states_per_eV_per_atom_in_ranges_from_the_fermi_level": {"−1.5 to 0 eV": 0.76, "−0.3 to 0 eV": 0.47, "0 to 0.3 eV": 0.46, "0 to 1.5 eV": 0.74}, "shares_at_the_fermi_level_percent": {"Zr 4d": 65, "Ni 3d": 13, "Zn 3d": 1, "the rest": 21}, "states_at_the_fermi_level_per_eV_per_atom_of_its_element": {"Zr 4d": 0.39, "Ni 3d": 0.49, "Zn 3d": 0.005}}, "structure": {"cell": {"a": 4.676, "b": 6.622, "c": 14.007}, "sites": [["Zr", "4g", 0, 0.244, 0], ["Zr", "8l", 0, 0.2533, 0.3362], ["Ni", "2b", 0, 0.5, 0.5], ["Zn", "2c", 0.5, 0.5, 0], ["Zn", "4i", 0, 0, 0.1706], ["Zn", "4j", 0.5, 0, 0.333]], "relaxed_in": "r²SCAN", "starting_structure": "a calculated one from the Alexandria database"}, "ground_state": {"method": "r²SCAN", "program": "our DFT code", "energy_above_hull_meV_per_atom": 45, "magnetic_order": "ferromagnetic", "kind_of_order_is_decided_in_this_method": false}, "notes_on_the_results": {"notes": ["Within 1.5 eV of the Fermi level the density of states, per eV and atom and averaged over about 0.1 eV, is highest (1.10) at −0.50 eV. It stays above half of that from −2.68 to −0.23 eV, which reaches beyond those 1.5 eV. Within 1.5 eV of the Fermi level it is lowest (0.30) at +0.05 eV.", "The remaining notes are on the crystal's structure and ground state.", "The magnetic order is undecided, since the lowest states are too close to rank with confidence."]}, "run_times": {"this_property": ["Our DFT code, r²SCAN single point with density of states (12 atoms, 8×8×8 k-mesh, 15×15×15 k-mesh for the density of states, spin-polarised): 2.2 min on 16 vCPUs (AMD EPYC)."]}}